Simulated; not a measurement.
{"formula": "Sc2Pt6Al15", "space_group": "Cmcm", "property": "plasma frequency and Fermi velocity", "method": {"name": "r²SCAN", "program": "The DFT code and BoltzTraP2 26.3.1", "known_error": "In our tests on 28 metals, its plasma frequencies missed the measured ones by 13% in the median and were mostly too high, most of all in the magnets Fe and FeSn, at 1.7 and 2.6 times the measured."}, "notes": ["BoltzTraP2 interpolated the bands from 7480 irreducible k-points. The sums over the Fermi surface are at 300 K, without spin–orbit coupling. The plasma frequency is Drude's, unscreened. All electrons are taken to have one mean free path λ, which isn't calculated. Correlations that make electrons heavier are left out."], "values": {"plasma_frequency_eV": 3.49, "rms_fermi_velocity_1e5_m_per_s": 4.94, "resistivity_times_mean_free_path_1e-16_ohm_m2": 21.9, "lowest_plasma_frequency_eV": 2.43, "highest_plasma_frequency_eV": 3.92, "resistivity_times_mean_free_path_along_best_axis_1e-16_ohm_m2": 17.9, "resistivity_times_mean_free_path_along_worst_axis_1e-16_ohm_m2": 39.2}, "structure": {"cell": {"a": 12.726, "b": 7.342, "c": 16.356}, "sites": [["Sc", "8g", 0.1672, 0.1661, 0.25], ["Pt", "8f", 0, 0.3251, 0.108], ["Pt", "16h", 0.1708, 0.1626, 0.6092], ["Al", "4c", 0, 0.4552, 0.25], ["Al", "8f", 0, 0.0034, 0.6409], ["Al", "8f", 0, 0.3322, 0.5478], ["Al", "8g", 0.1045, 0.7705, 0.25], ["Al", "16h", 0.1644, 0.4985, 0.6406], ["Al", "16h", 0.1671, 0.1661, 0.0467]], "relaxed_in": "r²SCAN", "starting_structure": "a calculated one from the Open Quantum Materials Database"}, "ground_state": {"method": "r²SCAN", "program": "dft", "energy_above_hull_meV_per_atom": 0, "magnetic_order": "none"}, "notes_on_the_results": {"notes": ["The plasma frequency is 3.92 eV along a, 3.90 along b and 2.43 along c, with a root mean square of 3.49. On their own k-mesh, these sums have 0.32 states per eV and atom at the Fermi level.", "The resistivity times λ is 17.9 × 10⁻¹⁶ Ω m² along b, 18.0 along a and 39.2 along c, with a harmonic mean of 21.9."]}, "run_times": {"this_property": ["r²SCAN single point with band energies, 30 runs (46 atoms, 81 k-points): from 23 s (bands at 60 k-points) to 4.8 min (bands at 516 k-points) on 16 vCPUs, summing to 82 min.", "BoltzTraP2, band interpolation and Boltzmann transport, 6 runs (46 atoms, 12 bands): from 3 s (364 irreducible k-points) to 46 s (2,584 irreducible k-points) on 4 vCPUs (AMD EPYC), summing to 76 s.", "BoltzTraP2, band interpolation and Boltzmann transport (46 atoms, 12 bands, 7,480 irreducible k-points): 4.8 min on 32 vCPUs (AMD EPYC).", "Together these used 25 vCPU-hours."]}}